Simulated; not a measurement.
{"formula": "NbRuGa", "space_group": "P-62m", "property": "electric field gradients and quadrupole couplings", "method": {"name": "r²SCAN", "program": "dft", "known_error": "In our tests on 74 crystals, 83 quadrupole couplings of various elements lay typically 10% from the measured ones, and within 25% four times in five, though small ones can be far off."}, "notes": ["The gradients are for atoms at rest. Vzz is the tensor's principal value of largest size. A coupling is the size of eQVzz/h, for the isotope's tabulated quadrupole moment Q (Stone, IAEA, INDC(NDS)-0833, 2021). A site's number counts its element's sites in the structure's order."], "caution": "Some of these results are doubtful; see the notes after them.", "structure": {"cell": {"a": 7.244, "c": 3.059}, "sites": [["Nb", "3f", 0.3762, 0, 0], ["Ru", "1a", 0, 0, 0], ["Ru", "2d", "1/3", "2/3", 0.5], ["Ga", "3g", 0.7127, 0, 0.5]], "relaxed_in": "r²SCAN", "starting_structure": "a calculated one from the Alexandria database"}, "values": {"sites": {"Nb": {"Vzz_1e21_V_per_m2": 2.41, "asymmetry": 0.87, "isotope": "93Nb", "quadrupole_coupling_size_MHz": 18.6, "highest_NQR_line_MHz": 2.91}, "Ru1": {"Vzz_1e21_V_per_m2": 11.1, "asymmetry": 0.0, "isotope": "101Ru", "quadrupole_coupling_size_MHz": 123, "highest_NQR_line_MHz": 36.9}, "Ru2": {"Vzz_1e21_V_per_m2": 7.31, "asymmetry": 0.0, "isotope": "101Ru", "quadrupole_coupling_size_MHz": 81.3, "highest_NQR_line_MHz": 24.4}, "Ga": {"Vzz_1e21_V_per_m2": 6.9, "asymmetry": 0.04, "Vzz_axis": "along c", "isotope": "69Ga", "quadrupole_coupling_size_MHz": 28.5, "highest_NQR_line_MHz": 14.3}}}, "ground_state": {"method": "r²SCAN", "program": "dft", "energy_above_hull_meV_per_atom": 96, "magnetic_order": "none"}, "notes_on_the_results": {"notes": ["By Löwdin's projections, Ga's p orbital along the axis of Vzz holds 0.71 electrons, and the two across it 0.84 each on average. These counts move charge from anions to cations, so they compare only between sites with like neighbours, and to about 0.03 electron. In our tests an imbalance of under 0.2 electron followed the gradient poorly.", "At Nb, Ru1 and Ru2, a coarser mesh of k-points may change the gradient by up to a quarter, or by 0.04 × 10²¹ V/m² where it is small.", "Where the asymmetry is near 1, Vzz's sign and axis say little."]}, "run_times": {"this_property": ["r²SCAN single point with electric field gradients (9 atoms, 3,888 k-points): 14 s on 16 vCPUs (AMD EPYC).", "r²SCAN single point with electric field gradients (9 atoms, 1,701 k-points): 28 s on 4 vCPUs (AMD EPYC).", "r²SCAN single point (9 atoms, 784 k-points): 30 s on 4 vCPUs (AMD EPYC).", "Together these used 7.6 vCPU-minutes."]}}